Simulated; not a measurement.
{"series": "H going under RhAl(110)", "what_changes": "the coverage", "about": "These values are gathered from the members' own records, and the series may have further members that aren't given here. A pair of members is compared in the methods that have both. The methods disagree on it if two put it in opposite orders, each by more than any stated margin, and it's otherwise too close to tell if one is within that margin. Signs are counted likewise. A percentage is null where the mean size is within the margin. Agreement between methods doesn't show that they're right.", "quantities": [{"quantity": "the shallow state's energy over that on the face, in eV", "methods_and_checks": ["Plane-wave PAW DFT in VASP 6.6.1, with its usual datasets at 450 eV. rev-vdW-DF2 made the structures, from the proposals of the learned potential PET-MAD. RPBE, BEEF-vdW and r²SCAN+rVV10 are single points on those, with all lengths scaled to each one's own lattice. The face is an ideal one, in a small cell with no other defect, and energies are electronic unless they say otherwise. The shallow zone is the first 2 to 3 Å under the face, and the deep one the next as many. The values are for one atom going under, while any others stay on the face. Our check against measurements, mostly quoted ones, had only lone atoms in pure metals, with no halogen and only two on a lattice site. It added the interstitials' zero-point energies. For the deepest H's energy against the enthalpy of solution in the bulk, in 14 cases (H), rev-vdW-DF2 was off by a mean 0.11 eV (24% of their mean size), and by 21% in the changes between them, which met our mark. The first figure is 42% in RPBE, 52% in BEEF-vdW and 23% in r²SCAN+rVV10. For the face's state against the deepest, beside the enthalpy of segregation, in 15 cases (C, S, Si and H), rev-vdW-DF2 was off by a mean 0.29 eV (23% of their mean size), and by 56% in the changes between them, which missed our mark. The first figure is 25% in RPBE, 25% in BEEF-vdW and 30% in r²SCAN+rVV10. Those on a lattice site were off by 0.70 eV (50%) and 0.75 eV (79%), against measurements that we had marked beforehand as weak. For the barriers against measured ones, most of which are of diffusion in the bulk and were set beside the inner hop's, in 15 cases (C, H, N and O), rev-vdW-DF2 was off by a mean 0.24 eV (18% of their mean size), and by 34% in the changes between them, which missed our mark. The first figure is 17% in RPBE, 19% in BEEF-vdW and 19% in r²SCAN+rVV10."], "members": [{"member": "1.3 on each nm²", "rev-vdW-DF2": 1.16, "RPBE": 1.17, "BEEF-vdW": 1.2, "r²SCAN+rVV10": 1.3}, {"member": "10.6 on each nm²", "note": "The top before the shallow state is mainly a motion of other atoms than the one that goes in, so its prefactors are rough.", "rev-vdW-DF2": 1.06, "RPBE": 1.09, "BEEF-vdW": 1.13, "r²SCAN+rVV10": 1.19}], "agreement": {"margin": 0.05, "all methods": {"on_each_member's_sign": {"agree": 2, "disagree": 0}, "on_each_pair's_order": {"agree": 1, "disagree": 0}}, "RPBE against rev-vdW-DF2": {"on_each_member's_sign": {"agree": 2, "disagree": 0}, "on_each_pair's_order": {"agree": 1, "disagree": 0}, "mean_difference": 0.02, "mean_absolute_difference_as_percent_of_the_mean_size": 1.8, "mean_absolute_difference_in_changes_between_members_as_percent_of_their_mean_size": 20.0}, "BEEF-vdW against rev-vdW-DF2": {"on_each_member's_sign": {"agree": 2, "disagree": 0}, "on_each_pair's_order": {"agree": 1, "disagree": 0}, "mean_difference": 0.055, "mean_absolute_difference_as_percent_of_the_mean_size": 5.0, "mean_absolute_difference_in_changes_between_members_as_percent_of_their_mean_size": 30.0}, "r²SCAN+rVV10 against rev-vdW-DF2": {"on_each_member's_sign": {"agree": 2, "disagree": 0}, "on_each_pair's_order": {"agree": 1, "disagree": 0}, "mean_difference": 0.135, "mean_absolute_difference_as_percent_of_the_mean_size": 12.2, "mean_absolute_difference_in_changes_between_members_as_percent_of_their_mean_size": 10.0}}}, {"quantity": "the deep state's energy over that on the face, in eV", "methods_and_checks": ["Plane-wave PAW DFT in VASP 6.6.1, with its usual datasets at 450 eV. rev-vdW-DF2 made the structures, from the proposals of the learned potential PET-MAD. RPBE, BEEF-vdW and r²SCAN+rVV10 are single points on those, with all lengths scaled to each one's own lattice. The face is an ideal one, in a small cell with no other defect, and energies are electronic unless they say otherwise. The shallow zone is the first 2 to 3 Å under the face, and the deep one the next as many. The values are for one atom going under, while any others stay on the face. Our check against measurements, mostly quoted ones, had only lone atoms in pure metals, with no halogen and only two on a lattice site. It added the interstitials' zero-point energies. For the deepest H's energy against the enthalpy of solution in the bulk, in 14 cases (H), rev-vdW-DF2 was off by a mean 0.11 eV (24% of their mean size), and by 21% in the changes between them, which met our mark. The first figure is 42% in RPBE, 52% in BEEF-vdW and 23% in r²SCAN+rVV10. For the face's state against the deepest, beside the enthalpy of segregation, in 15 cases (C, S, Si and H), rev-vdW-DF2 was off by a mean 0.29 eV (23% of their mean size), and by 56% in the changes between them, which missed our mark. The first figure is 25% in RPBE, 25% in BEEF-vdW and 30% in r²SCAN+rVV10. Those on a lattice site were off by 0.70 eV (50%) and 0.75 eV (79%), against measurements that we had marked beforehand as weak. For the barriers against measured ones, most of which are of diffusion in the bulk and were set beside the inner hop's, in 15 cases (C, H, N and O), rev-vdW-DF2 was off by a mean 0.24 eV (18% of their mean size), and by 34% in the changes between them, which missed our mark. The first figure is 17% in RPBE, 19% in BEEF-vdW and 19% in r²SCAN+rVV10."], "members": [{"member": "1.3 on each nm²", "rev-vdW-DF2": 1.56, "RPBE": 1.51, "BEEF-vdW": 1.56, "r²SCAN+rVV10": 1.71}, {"member": "10.6 on each nm²", "note": "The top before the shallow state is mainly a motion of other atoms than the one that goes in, so its prefactors are rough.", "rev-vdW-DF2": 1.36, "RPBE": 1.35, "BEEF-vdW": 1.4, "r²SCAN+rVV10": 1.52}], "agreement": {"margin": 0.05, "all methods": {"on_each_member's_sign": {"agree": 2, "disagree": 0}, "on_each_pair's_order": {"agree": 1, "disagree": 0}}, "RPBE against rev-vdW-DF2": {"on_each_member's_sign": {"agree": 2, "disagree": 0}, "on_each_pair's_order": {"agree": 1, "disagree": 0}, "mean_difference": -0.03, "mean_absolute_difference_as_percent_of_the_mean_size": 2.1, "mean_absolute_difference_in_changes_between_members_as_percent_of_their_mean_size": 20.0}, "BEEF-vdW against rev-vdW-DF2": {"on_each_member's_sign": {"agree": 2, "disagree": 0}, "on_each_pair's_order": {"agree": 1, "disagree": 0}, "mean_difference": 0.02, "mean_absolute_difference_as_percent_of_the_mean_size": 1.4, "mean_absolute_difference_in_changes_between_members_as_percent_of_their_mean_size": 20.0}, "r²SCAN+rVV10 against rev-vdW-DF2": {"on_each_member's_sign": {"agree": 2, "disagree": 0}, "on_each_pair's_order": {"agree": 1, "disagree": 0}, "mean_difference": 0.155, "mean_absolute_difference_as_percent_of_the_mean_size": 10.6, "mean_absolute_difference_in_changes_between_members_as_percent_of_their_mean_size": 5.0}}}, {"quantity": "the barrier from the face to the shallow state, in eV", "methods_and_checks": ["Plane-wave PAW DFT in VASP 6.6.1, with its usual datasets at 450 eV. rev-vdW-DF2 made the structures, from the proposals of the learned potential PET-MAD. RPBE, BEEF-vdW and r²SCAN+rVV10 are single points on those, with all lengths scaled to each one's own lattice. The face is an ideal one, in a small cell with no other defect, and energies are electronic unless they say otherwise. The shallow zone is the first 2 to 3 Å under the face, and the deep one the next as many. The values are for one atom going under, while any others stay on the face. Our check against measurements, mostly quoted ones, had only lone atoms in pure metals, with no halogen and only two on a lattice site. It added the interstitials' zero-point energies. For the deepest H's energy against the enthalpy of solution in the bulk, in 14 cases (H), rev-vdW-DF2 was off by a mean 0.11 eV (24% of their mean size), and by 21% in the changes between them, which met our mark. The first figure is 42% in RPBE, 52% in BEEF-vdW and 23% in r²SCAN+rVV10. For the face's state against the deepest, beside the enthalpy of segregation, in 15 cases (C, S, Si and H), rev-vdW-DF2 was off by a mean 0.29 eV (23% of their mean size), and by 56% in the changes between them, which missed our mark. The first figure is 25% in RPBE, 25% in BEEF-vdW and 30% in r²SCAN+rVV10. Those on a lattice site were off by 0.70 eV (50%) and 0.75 eV (79%), against measurements that we had marked beforehand as weak. For the barriers against measured ones, most of which are of diffusion in the bulk and were set beside the inner hop's, in 15 cases (C, H, N and O), rev-vdW-DF2 was off by a mean 0.24 eV (18% of their mean size), and by 34% in the changes between them, which missed our mark. The first figure is 17% in RPBE, 19% in BEEF-vdW and 19% in r²SCAN+rVV10."], "members": [{"member": "1.3 on each nm²", "rev-vdW-DF2": 1.2, "RPBE": 1.2, "BEEF-vdW": 1.2, "r²SCAN+rVV10": 1.31}, {"member": "10.6 on each nm²", "note": "The top before the shallow state is mainly a motion of other atoms than the one that goes in, so its prefactors are rough.", "rev-vdW-DF2": 1.11, "RPBE": 1.13, "BEEF-vdW": 1.19, "r²SCAN+rVV10": 1.23}], "agreement": {"margin": 0.05, "all methods": {"on_each_member's_sign": {"agree": 2, "disagree": 0}, "on_each_pair's_order": {"agree": 0, "disagree": 0, "too_close_to_tell": 1}}, "RPBE against rev-vdW-DF2": {"on_each_member's_sign": {"agree": 2, "disagree": 0}, "on_each_pair's_order": {"agree": 1, "disagree": 0}, "mean_difference": 0.01, "mean_absolute_difference_as_percent_of_the_mean_size": 0.9, "mean_absolute_difference_in_changes_between_members_as_percent_of_their_mean_size": 22.2}, "BEEF-vdW against rev-vdW-DF2": {"on_each_member's_sign": {"agree": 2, "disagree": 0}, "on_each_pair's_order": {"agree": 0, "disagree": 0, "too_close_to_tell": 1}, "mean_difference": 0.04, "mean_absolute_difference_as_percent_of_the_mean_size": 3.5, "mean_absolute_difference_in_changes_between_members_as_percent_of_their_mean_size": 88.9}, "r²SCAN+rVV10 against rev-vdW-DF2": {"on_each_member's_sign": {"agree": 2, "disagree": 0}, "on_each_pair's_order": {"agree": 1, "disagree": 0}, "mean_difference": 0.115, "mean_absolute_difference_as_percent_of_the_mean_size": 10.0, "mean_absolute_difference_in_changes_between_members_as_percent_of_their_mean_size": 11.1}}}]}